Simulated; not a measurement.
{"formula": "Hf2IrPt", "space_group": "Cmcm", "property": "optical response and colour of a metal", "method": {"name": "r²SCAN", "program": "dft", "known_error": "In our tests on 21 metals, its reflectance near 633 nm missed the measured one by 4 percentage points in the median, but by 19 to 28 in copper, TiN and AuAl₂, and in an earlier test by 38 in VN."}, "notes": ["The spectrum is that of independent particles, without local fields or spin–orbit coupling. The free electrons' damping isn't calculated, but taken as 0.1 eV. The transitions between bands are smeared by 0.1 eV, and their lifetimes, which would smooth peaks and dips, are left out.", "A reflectance is a flat surface's at normal incidence, and the colour is that of its mirror reflection in daylight. They and ε are means over polarisations. The film is free-standing and has that mean ε, and the sunlight is AM1.5G. The sphere is far smaller than the wavelength, and a value for a range is a mean over photon energy.", "The lowest plasmon is taken as the first energy at which ε₁ rises through zero with an ε₂ under 2, or under 5 if that zero is sharp. The strongest peak of energy loss can lie far higher. Over 8 eV ε₁ often grazes zero, so the plasmon can be many eV wide, and another zero could have counted. Its energy hasn't been tested against measurement."], "structure": {"cell": {"a": 3.527, "b": 19.392, "c": 4.284}, "sites": [["Hf", "4c", 0, 0.0634, 0.25], ["Hf", "4c", 0, 0.8035, 0.25], ["Ir", "4c", 0, 0.6668, 0.25], ["Pt", "4c", 0, 0.4451, 0.25]], "relaxed_in": "r²SCAN", "starting_structure": "a calculated one from the Open Quantum Materials Database"}, "values": {"unscreened_plasma_energy_of_free_electrons_eV": 4.01, "least_unscreened_plasma_energy_over_polarisations_eV": 1.93, "polarisation_of_plasmon_and_onset": "along a", "lowest_plasmon_eV": 14.57, "interband_onset_eV": null, "reflectance_percent": {"450 nm": 42, "550 nm": 50, "633 nm": 51, "650 nm": 52}, "permittivity_at_633_nm": {"ε1": 4.1, "ε2": 20}, "interband_ε2": {"0.5 eV": 41, "0.75 eV": 30, "1 eV": 32, "1.25 eV": 30, "1.5 eV": 24, "2 eV": 20, "3 eV": 13, "5 eV": 13}, "colour_CIELAB": {"L*": 76, "a*": -1, "b*": 8, "C*": 8}, "sunlight_absorbed_by_an_opaque_piece_percent": 46, "daylight_through_a_10_nm_film_percent": 25, "width_of_hyperbolic_range_eV": 0.0, "absorption_of_a_small_sphere_in_water_um2_per_um3": {"400 to 700 nm": 14, "700 to 1350 nm": 5.1}, "mean_interband_ε2_from_800_to_2500_nm": 31}, "ground_state": {"method": "r²SCAN", "program": "dft", "energy_above_hull_meV_per_atom": 66, "magnetic_order": "none"}, "notes_on_the_results": {"notes": ["The free electrons' plasma energy is 4.01 eV (5.8 along a, 1.9 along b and 3.3 along c). The plasmon is given for light polarised along a, where the crystal conducts best. That polarisation's ε₁ first rises through zero at 2.01 eV, but with an ε₂ of 12 that is too damped to count as a plasmon. The lowest zero that is sharp, or has little loss, is the plasmon at 14.57 eV.", "For light polarised along a, the ε₂ of the transitions between bands is already over 1 at 0.3 eV, the lowest energy that is looked at, so no onset is given. A clear window, in which it stays under 1 just above the plasmon, is looked for only where the plasmon lies under 5 eV.", "At 633 nm, by axis, ε is −1.2 + 12i along a, 6.0 + 24i along b and 7.4 + 24i along c. Depending on the polarisation, it reflects 47% along a, 54% along b and 53% along c, a contrast of 6 points by the unrounded values.", "The absorption of a small sphere of it in water has no strong, clear peak between 0.5 and 5 eV, but rises to 36 μm² per μm³ by 5 eV. The sphere's plasmon needs ε₁ near −3.5 and a small ε₂.", "From 0.3 eV, the lowest energy that is looked at, to 2.01 eV, ε₁ is negative for one polarisation and positive for another, and that is the widest of several such stretches. But to count as hyperbolic it has to be larger in size than ε₂ in both, and no such range is 0.05 eV wide. Within that stretch it comes nearest at 0.80 eV, where ε is −35 + 24i along a, 24 + 38i along b and 11 + 36i along c."]}, "run_times": {"this_property": ["r²SCAN single point with independent-particle optics (8 atoms, 432 k-points, 174 bands, k·p interpolation between the k-points): 2.4 min on 4 vCPUs (AMD EPYC)."]}}